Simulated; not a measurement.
{"formula": "Ni2V3W(PO4)6", "space_group": "P1", "property": "Bader charges", "method": {"name": "r²SCAN+U (U = 2.4 eV on Ni, 1 eV on V and 3 eV on W), with Bader's analysis of the density", "program": "our DFT code", "known_error": "In our tests on over 100 crystals, our DFT code's and VASP's mean charges of an element differed by 0.01 e in the median, and by about 0.3 e at most, in perchlorates, where our DFT code's match a calculation with all the electrons."}, "notes": ["Sites are numbered by element in the order of the structure's list, and are given only where an element's atoms differ by 0.05 e or more.", "A Bader charge is not an oxidation state: in a salt it's usually smaller, and in an alloy it also counts how the atoms share the space.", "Our own script averages the atoms' charges, and gives any maximum of the density on a bond between two like atoms of a non-metal or metalloid to those atoms.", "The values leave out spin–orbit coupling.", "The remaining notes are on the crystal's structure and ground state.", "The gap in r²SCAN+U may be too narrow, but a U on Mo or W can also open a gap in a crystal that is really a metal.", "The magnetic orders were compared without spin–orbit coupling, which is strong on W, and can change which is lowest.", "r²SCAN+U can choose the wrong magnetic order, or give one to a crystal that really has none.", "With a U, an order of the d orbitals can distort a crystal far more than it really does."], "caution": "The crystal's structure or ground state is in some doubt; see the notes after the results.", "values": {"mean_charges_e": {"Ni": 1.46, "V": 2.08, "W": 2.99, "P": 3.9, "O": -1.48}, "charges_of_unlike_sites_e": {"O1": -1.52, "O2": -1.49, "O3": -1.49, "O4": -1.5, "O5": -1.5, "O6": -1.5, "O7": -1.5, "O8": -1.51, "O9": -1.5, "O10": -1.44, "O11": -1.49, "O12": -1.41, "O13": -1.52, "O14": -1.44, "O15": -1.49, "O16": -1.5, "O17": -1.41, "O18": -1.5, "O19": -1.44, "O20": -1.51, "O21": -1.4, "O22": -1.49, "O23": -1.49, "O24": -1.52}, "mean_basin_volumes_Å3": {"Ni": 10.5, "V": 7.8, "W": 9.8, "P": 2.8, "O": 15.0}}, "structure": {"cell": {"a": 8.39, "b": 8.449, "c": 8.468, "alpha": 60.9, "beta": 61.32, "gamma": 61.31}, "sites": [["Ni", "1a", 0, 0, 0], ["Ni", "1a", 0.4996, 0.4997, 0.496], ["V", "1a", 0.1444, 0.1406, 0.1404], ["V", "1a", 0.3575, 0.3603, 0.3605], ["V", "1a", 0.8582, 0.8624, 0.8593], ["W", "1a", 0.6446, 0.6441, 0.6432], ["P", "1a", 0.0514, 0.7552, 0.4542], ["P", "1a", 0.2468, 0.5449, 0.9619], ["P", "1a", 0.4538, 0.0492, 0.7524], ["P", "1a", 0.5463, 0.9628, 0.2471], ["P", "1a", 0.7545, 0.4547, 0.0491], ["P", "1a", 0.961, 0.2482, 0.5439], ["O", "1a", 0.0001, 0.8241, 0.6096], ["O", "1a", 0.0567, 0.9101, 0.2564], ["O", "1a", 0.0918, 0.7436, 0.9417], ["O", "1a", 0.111, 0.324, 0.506], ["O", "1a", 0.1888, 0.3869, 0.9909], ["O", "1a", 0.2463, 0.5954, 0.4414], ["O", "1a", 0.257, 0.0546, 0.9059], ["O", "1a", 0.3203, 0.5043, 0.1131], ["O", "1a", 0.3893, 0.9928, 0.1854], ["O", "1a", 0.4111, 0.5658, 0.7594], ["O", "1a", 0.4439, 0.244, 0.5909], ["O", "1a", 0.5008, 0.889, 0.6785], ["O", "1a", 0.5038, 0.1119, 0.3217], ["O", "1a", 0.5641, 0.7585, 0.4119], ["O", "1a", 0.5933, 0.4427, 0.2428], ["O", "1a", 0.6103, 0.0009, 0.8232], ["O", "1a", 0.6794, 0.5001, 0.8889], ["O", "1a", 0.7457, 0.9419, 0.094], ["O", "1a", 0.757, 0.4121, 0.5655], ["O", "1a", 0.8228, 0.6125, 0.9992], ["O", "1a", 0.8899, 0.6803, 0.4984], ["O", "1a", 0.9097, 0.2583, 0.0548], ["O", "1a", 0.9416, 0.0928, 0.7435], ["O", "1a", 0.992, 0.1922, 0.3863]], "relaxed_in": "r²SCAN+U (U = 2.4 eV on Ni, 1 eV on V and 3 eV on W)", "starting_structure": "a calculated one from the Materials Project"}, "ground_state": {"method": "r²SCAN+U", "program": "our DFT code", "energy_above_hull_meV_per_atom": 36, "magnetic_order": "ferrimagnetic", "kind_of_order_is_decided_in_this_method": false}, "notes_on_the_results": {"notes": ["The remaining notes are on the crystal's structure and ground state.", "The crystal's structure is within 0.1 Å of space group R3.", "The crystal's relaxation began in space group R3 with 36 atoms in the primitive cell, and didn't keep that symmetry.", "The magnetic order is undecided, since the lowest states are too close to rank with confidence.", "The ground state's band edges weren't searched for again with spin–orbit coupling, so its gap with that may be too wide."]}, "run_times": {"this_property": ["Our DFT code, r²SCAN+U single point with Bader charges (36 atoms, 120 k-points, spin-polarised): 4.7 min on 16 vCPUs (AMD EPYC)."]}}